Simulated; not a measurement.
{"formula": "Co3AsO8", "space_group": "C2/m", "property": "band gap and magnetic moments under pressure", "method": {"name": "r²SCAN+U (U = 2.3 eV on Co), from cells of slightly less and more volume with the shape and atoms relaxed, at 0 K", "program": "dft", "known_error": "In our tests of r²SCAN on nine mostly stiff crystals without moments, the gap's dE/d ln V was on average 1.0 eV from the measured one and its dE/dP 7 meV per GPa, though a soft crystal's error per GPa can be many times that, and those tests say nothing of a magnet's slopes."}, "notes": ["The remaining notes are on the crystal's structure and ground state.", "In our tests on oxides, the gap in r²SCAN with a U missed measured ones by 0.5 eV on average, and was about as often too wide as too narrow.", "r²SCAN+U can choose the wrong magnetic order, or give one to a crystal that really has none.", "With a U, an order of the d orbitals can distort a crystal far more than it really does."], "values": {"gap_slope_with_pressure_meV_per_GPa": 10.8, "gap_slope_with_log_volume_eV": -1.36, "least_direct_gap_slope_with_log_volume_eV": -1.36, "log_moment_slope_with_log_volume": 0.99, "hydrostatic_bulk_modulus_GPa": 126}, "structure": {"cell": {"a": 9.64, "b": 5.616, "c": 5.621, "beta": 125.65}, "sites": [["Co", "2a", 0, 0, 0], ["Co", "4e", 0.25, 0.25, 0], ["As", "2c", 0, 0, 0.5], ["O", "4i", 0.2351, 0, 0.7544], ["O", "4i", 0.2412, 0, 0.2043], ["O", "8j", 0.012, 0.2224, 0.7547]], "relaxed_in": "r²SCAN+U (U = 2.3 eV on Co)", "starting_structure": "a calculated one, made by putting other elements into a structure from the Materials Project or the Crystallography Open Database and relaxing it with the learned potential PET-OMat"}, "ground_state": {"method": "r²SCAN+U", "program": "dft", "energy_above_hull_meV_per_atom": 139, "band_gap_eV": 1.53, "magnetic_order": "antiferromagnetic"}, "notes_on_the_results": {"notes": ["With 2% less and more volume (steps of 0.02 in ln V), and the shape and atoms relaxed, in the same magnetic order, the pressure changes by +2.61 and −2.43 GPa, which is a bulk modulus of 126 GPa. Each 1% of volume changes a by 0.40%, b by 0.36% and c by 0.29%, and the angles too.", "The r²SCAN+U gap changes by +26 meV when squeezed and by −29 meV when stretched, so dE/d ln V is −1.36 eV and dE/dP is 10.8 meV per GPa.", "The gap stays direct, so the least direct gap has nearly the same slope.", "The integral of the spin density's size, which is 0.23 μB per atom, changes by −1.86% when squeezed and by +2.08% when stretched, so d ln m/d ln V is 0.99.", "The remaining notes are on the crystal's structure and ground state.", "The crystal's relaxation began in space group R-3m with 12 atoms in the primitive cell, and didn't keep that symmetry."]}, "run_times": {"this_property": ["r²SCAN+U relaxation in a fixed cell, 7 runs (24 atoms, 150 k-points, spin-polarised): from 43 s (2 steps) to 1.7 min (5 steps) on 16 vCPUs (AMD EPYC), summing to 7.9 min.", "r²SCAN+U single point with band energies, 3 runs (24 atoms, 150 k-points, spin-polarised): from 29 s (bands at 46 k-points) to 36 s (bands at 58 k-points) on 16 vCPUs (AMD EPYC), summing to 98 s.", "Together these used 2.5 vCPU-hours."]}}